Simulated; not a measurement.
{"formula": "CrTiF6", "space_group": "C2/m", "property": "phonon spectrum", "method": {"name": "harmonic phonons by finite displacements in r²SCAN+U", "program": "Our DFT code for the forces and phonopy 4.13 for the dynamical matrices, with our own scripts for the force constants, their interpolation and the sums", "known_error": "In our tests of r²SCAN, 11 of 136 crystals with a measured structure had an imaginary mode, and in 7 crystals whose lowest mode was at 20i to 73i cm⁻¹, VASP's lay within 9 cm⁻¹ of it. Those tests had phonopy's usual interpolation, and not this one, which hasn't been tested against measurement. It's least sure for the softest sound waves, which it can make too stiff or too soft, above all in layers, chains or molecules."}, "notes": ["The force constants are from frozen waves at 6 distinct wavevectors, on a superlattice that is at least 10 Å across.", "The LO–TO splitting is from Born charges and ε∞ found by perturbation theory in our DFT code with PBEsol+U, on the crystal as relaxed in PBEsol+U, with a U of 2.8 eV on Cr and 4 eV on Ti, so the longitudinal modes and the highest frequency are less sure than the rest.", "The optical frequencies at Γ are without the shift of the longitudinal modes.", "The zone's boundary is listed only where a wave doubles the cell.", "A negative frequency is an imaginary one.", "Wavevectors q are in the reciprocal axes of the conventional cell.", "The remaining notes are on the crystal's structure and ground state.", "In our tests on five chlorides and bromides, the gap in r²SCAN with a U was up to 1.5 eV too narrow. We have tested no fluoride, whose gap may be several eV too narrow.", "r²SCAN+U can choose the wrong magnetic order, or give one to a crystal that really has none."], "caution": "Some of these results are doubtful; see the notes after them.", "values": {"has_imaginary_modes": true, "most_imaginary_frequency_cm-1": -40, "most_imaginary_at": "q = (1, 0, 0)", "highest_frequency_cm-1": 701, "optical_frequencies_at_gamma_cm-1": [-36, 108, 190, 196, 206, 208, 252, 261, 262, 269, 282, 305, 405, 414, 424, 425, 495, 510, 515, 524, 614], "highest_longitudinal_frequency_at_gamma_cm-1": 701, "frequencies_at_zone_boundary_cm-1": {"q = (1, 0, 0)": [-40, 74, 90, 149, 158, 182, 193, 193, 207, 210, 230, 238, 251, 256, 281, 403, 453, 457, 471, 513, 521, 523, 548, 625], "q = (1, 0, 1/2)": [84, 90, 129, 137, 137, 139, 183, 200, 215, 236, 255, 256, 314, 315, 317, 353, 382, 384, 398, 502, 521, 528, 630, 651], "q = (1/2, 1/2, 1/2)": [84, 87, 145, 148, 167, 174, 174, 179, 206, 210, 223, 245, 258, 273, 303, 428, 440, 480, 483, 513, 514, 526, 577, 600], "q = (1/2, 1/2, 0)": [85, 101, 111, 131, 154, 173, 205, 208, 218, 225, 243, 245, 271, 318, 350, 352, 368, 370, 430, 504, 513, 524, 642, 656], "q = (0, 0, 1/2)": [100, 102, 121, 130, 134, 157, 178, 201, 211, 228, 238, 252, 300, 333, 341, 345, 372, 380, 423, 501, 527, 529, 630, 651]}, "dispersion_cm-1": {"(ζ, 0, 0)": {"ζ = 0": [-36, 0, 0, 0, 108, 190, 196, 206, 208, 261, 262, 266, 277, 282, 305, 405, 415, 424, 433, 495, 515, 524, 614, 652], "ζ = 1/4*": [-41, 25, 35, 73, 106, 189, 192, 203, 212, 256, 258, 263, 274, 279, 321, 400, 401, 425, 431, 501, 515, 523, 617, 647], "ζ = 1/2*": [-43, 53, 57, 111, 132, 185, 186, 204, 223, 228, 247, 259, 262, 268, 345, 375, 396, 441, 441, 505, 514, 521, 616, 631], "ζ = 3/4*": [-41, 70, 78, 135, 171, 174, 183, 200, 213, 214, 240, 240, 255, 264, 295, 399, 435, 450, 455, 508, 513, 522, 585, 625], "ζ = 1": [-40, 74, 90, 149, 158, 182, 193, 193, 207, 210, 230, 238, 251, 256, 281, 403, 453, 457, 471, 513, 521, 523, 548, 625]}, "(0, ζ, 0)": {"ζ = 0": [-36, 0, 0, 0, 108, 191, 196, 206, 208, 252, 262, 269, 282, 290, 305, 405, 414, 425, 426, 495, 510, 515, 614, 701], "ζ = 1/4*": [26, 61, 69, 100, 114, 190, 193, 201, 216, 244, 253, 258, 300, 301, 310, 354, 396, 430, 434, 498, 508, 517, 620, 695], "ζ = 1/2*": [70, 92, 113, 131, 158, 181, 187, 221, 226, 226, 233, 239, 284, 294, 331, 343, 362, 431, 449, 501, 508, 522, 614, 677], "ζ = 3/4*": [51, 108, 115, 131, 159, 184, 185, 209, 210, 222, 233, 238, 251, 269, 285, 380, 423, 450, 466, 507, 509, 521, 581, 645], "ζ = 1": [-40, 74, 90, 149, 158, 182, 193, 193, 207, 210, 230, 238, 251, 256, 281, 403, 453, 457, 471, 513, 521, 523, 548, 625]}, "(0, 0, ζ)": {"ζ = 0": [-36, 0, 0, 0, 108, 190, 203, 206, 208, 261, 262, 262, 282, 282, 305, 405, 419, 424, 426, 495, 510, 524, 614, 674], "ζ = 1/8*": [-13, 39, 47, 49, 106, 187, 196, 207, 214, 251, 263, 264, 276, 288, 310, 388, 415, 420, 434, 496, 513, 523, 617, 670], "ζ = 1/4*": [57, 78, 81, 92, 107, 176, 189, 210, 218, 239, 259, 261, 273, 307, 320, 363, 403, 407, 436, 497, 519, 524, 622, 663], "ζ = 3/8*": [87, 97, 112, 118, 123, 162, 183, 209, 211, 237, 240, 254, 289, 329, 334, 343, 385, 390, 428, 500, 525, 527, 627, 655], "ζ = 1/2": [100, 102, 121, 130, 134, 157, 178, 201, 211, 228, 238, 252, 300, 333, 341, 345, 372, 380, 423, 501, 527, 529, 630, 651]}}, "density_of_states": {"bin_width_cm-1": 40, "percent_of_modes": [0, 3, 9, 8, 10, 12, 11, 6, 4, 4, 7, 4, 9, 4, 1, 5, 2, 0], "percent_imaginary": 0.3}, "mean_frequency_cm-1": null, "zero_point_energy_meV_per_atom": null, "vibrational_entropy_J_per_K_mol_atoms": null, "isochoric_heat_capacity_J_per_K_mol_atoms": null}, "structure": {"cell": {"a": 9.042, "b": 5.544, "c": 5.129, "beta": 125}, "sites": [["Cr", "2a", 0, 0, 0], ["Ti", "2d", 0, 0.5, 0.5], ["F", "4i", 0.2446, 0, 0.3665], ["F", "8j", 0.0582, 0.2441, 0.8089]], "relaxed_in": "r²SCAN+U (U = 1 eV on Cr and 1.4 eV on Ti)", "starting_structure": "a calculated one from the Alexandria database"}, "ground_state": {"method": "r²SCAN+U", "program": "our DFT code", "energy_above_hull_meV_per_atom": 3, "magnetic_order": "ferromagnetic", "kind_of_order_is_decided_in_this_method": false}, "notes_on_the_results": {"notes": ["For the interpolation, each force constant, apart from the dipoles' part, which is summed by Ewald's method, is shared among its pair's periodic images, with weights that fall as the seventh power of their distance, and the shares are then adjusted to meet Born and Huang's conditions of rotational invariance and zero stress. That leaves the modes at the superlattice's own wavevectors as they were calculated.", "There are imaginary modes at 2 of the 6 wavevectors that were calculated. The lowest calculated mode is 40i cm⁻¹ at the zone-boundary point q = (1, 0, 0). It has 100% of its kinetic energy on F. F moves furthest. So the crystal would distort at 0 K, unless zero-point motion prevents it. Heat can make such a structure stable, which harmonic phonons can't show.", "The sums over the modes don't count as values, since they need every mode to be real. With every imaginary mode, which is 0.3% of all, taken as a real one of the same size, the sums over the zone give a mean frequency of 307 cm⁻¹, a zero-point energy of 57.1 meV per atom, and at 298 K an entropy of 22.0 and a heat capacity of 20.3 J/(K·mol of atoms). The lowest gap in the spectrum runs from 483 to 494 cm⁻¹.", "The forces are those of its calculated ferromagnetic order at 0 K.", "The dispersion's lines are in the reciprocal axes of the conventional cell, and run from Γ up to the wave that doubles the primitive cell. A point with * is interpolated, which is least sure for the lowest branches, and can make a real mode imaginary, or an imaginary one real. At ζ = 0 the longitudinal modes have their shift for that direction. A mode with * that lies below the lowest calculated one may be the interpolation's own error.", "The remaining notes are on the crystal's structure and ground state.", "Started from a learned potential's guess instead, DFT relaxes the crystal into another form, with space group P-1 and 12.51 Å³ per atom, which is 5 meV per atom lower, and which the energy above the hull doesn't count."]}, "run_times": {"this_property": ["Our DFT code, r²SCAN+U single point (8 atoms, 6×6×6 k-mesh, spin-polarised): 23 s on 4 vCPUs (Intel Xeon).", "Our DFT code, r²SCAN+U single point, 68 runs (spin-polarised): from 8 s (8 atoms, 6×6×6 k-mesh) to 93 s (16 atoms, 108 k-points) on 16 vCPUs, summing to 38 min.", "Our DFT code, PBEsol+U single point, 5 runs (8 atoms, spin-polarised): from 6 s (48 k-points, light settings) to 22 s (7×7×7 k-mesh) on 4 vCPUs (Intel Xeon), summing to 53 s.", "Our DFT code, PBEsol+U search for the lowest filling of the orbitals, 2 runs (8 atoms, 3×3×3 k-mesh, spin-polarised, light settings): 3 to 22 s each on 4 vCPUs (Intel Xeon).", "Our DFT code, PBEsol+U relaxation (8 atoms, 105 k-points, spin-polarised, 6 steps): 26 s on 4 vCPUs (Intel Xeon).", "Our DFT code, PBEsol+U single point with band energies (8 atoms, 7×7×7 k-mesh, bands at 151 k-points, spin-polarised): 11 s on 16 vCPUs (Intel Xeon).", "Our DFT code, PBEsol+U single point with band energies (8 atoms, 7×7×7 k-mesh, bands at 17 k-points, spin-polarised): 24 s on 4 vCPUs (Intel Xeon).", "Our DFT code, PBEsol+U DFPT permittivity and Born charges with their ground state (8 atoms, 144 k-points, further k-points of its own for the field's response, spin-polarised): 56 s on 16 vCPUs (Intel Xeon).", "phonopy, phonon spectrum and thermal properties from given force constants (8 atoms): 2 s on 4 vCPUs (AMD EPYC).", "phonopy, phonon spectrum and thermal properties from given force constants (8 atoms): 19 s on 1 vCPU (Intel Xeon).", "phonopy, phonon density of states from given force constants (8 atoms): 7 s on 1 vCPU (Intel Xeon).", "phonopy, phonon dispersion from given force constants (8 atoms): 1 s on 1 vCPU (Intel Xeon).", "Together these used 11 vCPU-hours."]}}